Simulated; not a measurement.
{"formula": "Tl2AgCuCl6", "space_group": "I4/mmm", "property": "plasma frequency and Fermi velocity", "method": {"name": "r²SCAN+U+rVV10 (U = 3 eV on Cu)", "program": "The DFT code and BoltzTraP2 26.3.1", "known_error": "In our tests on 28 metals, its plasma frequencies missed the measured ones by 13% in the median and were mostly too high, most of all in the magnets Fe and FeSn, at 1.7 and 2.6 times the measured."}, "notes": ["BoltzTraP2 interpolated the bands from 203 irreducible k-points. The sums over the Fermi surface are at 300 K, without spin–orbit coupling, averaged over magnetic domains. The plasma frequency is Drude's, unscreened. All electrons are taken to have one mean free path λ, which isn't calculated. Correlations that make electrons heavier are left out.", "These figures depend on the U, and this method can leave a real Mott insulator metallic.", "These are the figures of the magnetic order that is given, and can change much with that order.", "The remaining notes are on the crystal's structure and ground state.", "r²SCAN+U+rVV10 can choose the wrong magnetic order, or give one to a crystal that really has none."], "caution": "The crystal's structure or ground state is in some doubt; see the notes after the results.", "structure": {"cell": {"a": 6.899, "c": 10.056}, "sites": [["Tl", "4d", 0, 0.5, 0.25], ["Ag", "2a", 0, 0, 0], ["Cu", "2b", 0, 0, 0.5], ["Cl", "4e", 0, 0, 0.241], ["Cl", "8h", 0.2658, 0.2658, 0]], "relaxed_in": "r²SCAN+U+rVV10 (U = 3 eV on Cu)", "starting_structure": "a calculated one from the Alexandria database"}, "values": {"plasma_frequency_eV": 1.89, "rms_fermi_velocity_1e5_m_per_s": 4.63, "resistivity_times_mean_free_path_1e-16_ohm_m2": 65.6, "lowest_plasma_frequency_eV": 1.68, "highest_plasma_frequency_eV": 1.99, "resistivity_times_mean_free_path_along_best_axis_1e-16_ohm_m2": 59.7, "resistivity_times_mean_free_path_along_worst_axis_1e-16_ohm_m2": 81.7}, "ground_state": {"method": "r²SCAN+U+rVV10", "program": "dft", "energy_above_hull_meV_per_atom": 28, "magnetic_order": "antiferromagnetic"}, "notes_on_the_results": {"notes": ["The plasma frequency is 1.99 eV in the ab plane and 1.68 along c, with a root mean square of 1.89. On their own k-mesh, these sums have 0.15 states per eV and atom at the Fermi level.", "The resistivity times λ is 59.7 × 10⁻¹⁶ Ω m² in the ab plane and 81.7 along c, with a harmonic mean of 65.6.", "The remaining notes are on the crystal's structure and ground state.", "In its magnetic order, a distortion strains the crystal by up to 0.8% and shifts atoms by up to 0.04 Å, which is averaged out in the structure that is given.", "The crystal comes out as a metal with its U, which suits insulators: a U favours moments, and an order of charges or orbitals that would open a gap can be missed."]}, "run_times": {"this_property": ["r²SCAN+U+rVV10 single point with band energies, 5 runs (20 atoms, 216 k-points, spin-polarised): from 41 s (bands at 203 k-points) to 2.4 min (bands at 320 k-points) on 16 vCPUs, summing to 7.4 min.", "BoltzTraP2, band interpolation and Boltzmann transport, 3 runs (20 atoms, 8 bands): from 2 s (36 irreducible k-points) to 3 s (203 irreducible k-points) on 4 vCPUs (AMD EPYC), summing to 8 s.", "Together these used 2.0 vCPU-hours."]}}